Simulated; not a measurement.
{"formula": "TlCdClF2", "space_group": "P4mm", "property": "band gap", "method": {"name": "HSE06, without phonons or spin–orbit coupling, but for the values that name the coupling", "program": "dft", "known_error": "In our tests on 150 semiconductors to which it gave 1 to 4 eV, HSE06 missed the measured gap by 0.3 eV on average, and was up to about 1 eV too narrow in ionic ones."}, "notes": ["The change that spin–orbit coupling makes to the gap is from HSE06 made self-consistent with it.", "In our tests on five halides of Tl or Pb, HSE06's gap with the coupling was 0.4 to 1.0 eV narrower than the measured one."], "caution": "The crystal's structure or ground state is in some doubt; see the notes after the results.", "structure": {"cell": {"a": 4.414, "c": 5.308}, "sites": [["Tl", "1a", 0, 0, 0], ["Cd", "1b", 0.5, 0.5, 0.3839], ["Cl", "1b", 0.5, 0.5, 0.8614], ["F", "2c", 0.5, 0, 0.3306]], "relaxed_in": "r²SCAN+rVV10", "starting_structure": "a calculated one, made by putting other elements into a structure from the Materials Project or the Crystallography Open Database and relaxing it with the learned potential PET-OMat"}, "values": {"band_gap_eV": 3.66, "gap_type": "indirect", "valence_top_at": "X", "conduction_bottom_at": "Γ", "least_direct_gap_eV": 4.54, "least_direct_gap_at": "X", "band_gap_with_spin_orbit_eV": 3.63, "least_direct_gap_with_spin_orbit_eV": 4.4}, "ground_state": {"method": "r²SCAN+rVV10", "program": "dft", "energy_above_hull_meV_per_atom": 62, "band_gap_eV": 2.96, "band_gap_with_spin_orbit_eV": 2.94, "magnetic_order": "none"}, "notes_on_the_results": {"notes": ["The remaining notes are on the crystal's structure and ground state.", "The crystal's relaxation began in space group Cm with 5 atoms in the primitive cell, and ended within 0.03 Å of the higher symmetry of space group P4mm.", "The crystal's strongest bonds, judged by their lengths, formed layers before its relaxation, and now form a three-dimensional network."]}, "run_times": {"this_property": ["HSE06 single point with band energies (5 atoms, 100 k-points, bands at 2 k-points): 10 s on 16 vCPUs (AMD EPYC).", "HSE06 single point (5 atoms, 32 k-points): 4 s on 16 vCPUs (AMD EPYC).", "HSE06+SOC single point (5 atoms, 32 k-points): 15 s on 16 vCPUs (AMD EPYC).", "Together these used 7.7 vCPU-minutes."]}}